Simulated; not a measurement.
{"formula": "YSc2In", "space_group": "P4/mmm", "property": "optical response and colour of a metal", "method": {"name": "r²SCAN", "program": "dft", "known_error": "In our tests on 21 metals, its reflectance near 633 nm missed the measured one by 4 percentage points in the median, but by 19 to 28 in copper, TiN and AuAl₂, and in an earlier test by 38 in VN."}, "notes": ["The spectrum is that of independent particles, without local fields or spin–orbit coupling. The free electrons' damping isn't calculated, but taken as 0.1 eV. The transitions between bands are smeared by 0.1 eV, and their lifetimes, which would smooth peaks and dips, are left out.", "A reflectance is a flat surface's at normal incidence, and the colour is that of its mirror reflection in daylight. They and ε are means over polarisations. The film is free-standing and has that mean ε, and the sunlight is AM1.5G. The sphere is far smaller than the wavelength, and a value for a range is a mean over photon energy. The dip is the lowest clear local minimum from 390 to 750 nm, and its place is only rough.", "These are the figures of the magnetic order that is given, and can change much with that order. The plasma energy and colour can be far off if the moments are false.", "The lowest plasmon is taken as the first energy at which ε₁ rises through zero with an ε₂ under 2, or under 5 if that zero is sharp. The strongest peak of energy loss can lie far higher. Over 8 eV ε₁ often grazes zero, so the plasmon can be many eV wide, and another zero could have counted. Its energy hasn't been tested against measurement.", "The remaining notes are on the crystal's structure and ground state.", "r²SCAN can give a metal moments that are too large, or that the real one lacks, and can choose the wrong order."], "structure": {"cell": {"a": 4.639, "c": 4.68}, "sites": [["Y", "1a", 0, 0, 0], ["Sc", "2e", 0, 0.5, 0.5], ["In", "1c", 0.5, 0.5, 0]], "relaxed_in": "r²SCAN", "starting_structure": "a calculated one from the Alexandria database"}, "values": {"unscreened_plasma_energy_of_free_electrons_eV": 2.69, "least_unscreened_plasma_energy_over_polarisations_eV": 2.46, "polarisation_of_plasmon_and_onset": "across c", "lowest_plasmon_eV": 12.93, "interband_onset_eV": null, "reflectance_percent": {"450 nm": 37, "550 nm": 51, "633 nm": 60, "650 nm": 61}, "permittivity_at_633_nm": {"ε1": -7.2, "ε2": 15}, "dip_in_reflectance": {"wavelength_nm": 430, "reflectance_percent": 36}, "interband_ε2": {"0.5 eV": 53, "0.75 eV": 36, "1 eV": 31, "1.25 eV": 32, "1.5 eV": 26, "2 eV": 13, "3 eV": 8.7, "5 eV": 7.9}, "plasmonic_quality_−ε1/ε2_at_633_nm": 0.49, "colour_CIELAB": {"L*": 77, "a*": 3, "b*": 15, "C*": 15}, "sunlight_absorbed_by_an_opaque_piece_percent": 44, "daylight_through_a_10_nm_film_percent": 38, "width_of_hyperbolic_range_eV": 0.0, "absorption_of_a_small_sphere_in_water_um2_per_um3": {"400 to 700 nm": 24, "700 to 1350 nm": 5.3}, "mean_interband_ε2_from_800_to_2500_nm": 34}, "ground_state": {"method": "r²SCAN", "program": "dft", "energy_above_hull_meV_per_atom": 42, "magnetic_order": "ferromagnetic"}, "notes_on_the_results": {"notes": ["The free electrons' plasma energy is 2.69 eV (2.8 across c and 2.5 along c). The plasmon is given for light polarised across c, where the crystal conducts best. That polarisation's ε₁ first rises through zero at 0.81 eV, but with an ε₂ of 32 that is too damped to count as a plasmon. The lowest zero that is sharp, or has little loss, is the plasmon at 12.93 eV.", "Up to 8 eV, the mean ε₂ of the transitions between bands has a local peak of 9.6 at 5.5 eV. For light polarised across c, the ε₂ of the transitions between bands is already over 1 at 0.3 eV, the lowest energy that is looked at, so no onset is given. A clear window, in which it stays under 1 just above the plasmon, is looked for only where the plasmon lies under 5 eV.", "At 633 nm, depending on the polarisation, it reflects 61% across c and 59% along c, a contrast of 2 points.", "Between 0.5 and 5 eV, a small sphere of it in water absorbs with its most prominent peak at 4.04 eV, where its cross-section for each volume is 52 μm² per μm³ and ε is −0.32 + 5.9i for the polarisation that absorbs most. The sphere's plasmon needs ε₁ near −3.5 and a small ε₂.", "From 4.40 eV to 5.34 eV, ε₁ is negative for one polarisation and positive for another, and that is the widest of several such stretches. But to count as hyperbolic it has to be larger in size than ε₂ in both, and no such range is 0.05 eV wide. Within that stretch it comes nearest at 4.66 eV, where ε is 2.3 + 7.4i across c and −2.7 + 8.8i along c."]}, "run_times": {"this_property": ["r²SCAN single point with independent-particle optics (4 atoms, 2,000 k-points, 69 bands, k·p interpolation between the k-points, spin-polarised): 1.7 min on 4 vCPUs (AMD EPYC)."]}}